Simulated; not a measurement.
{"formula": "CaGeO3", "space_group": "I4_1/a", "property": "point defect", "of": {"defect": "Ca on Ge's site", "site": ["Ge", "4b", 0, 0.25, 0.625]}, "method": {"name": "HSE06 supercell at one k-point, with the atoms held where r²SCAN left them after a search in PBEsol, and corrected for its size", "program": "VASP 6.6.1, with our DFT code for the band gap and the permittivities, and pydefect 0.10.1 for the correction", "known_error": "This sort of defect wasn't checked systematically, but donors' levels deeper than 0.1 eV were 0.3 eV from measured ones on average, and anion vacancies' 0.5 eV; it binds localised holes less deeply than our study in r²SCAN, by up to 2 eV in the widest gaps."}, "notes": ["Only the nearest neighbours are listed, so longer bonds may be left out.", "The remaining notes are on the crystal's structure and ground state.", "The measured crystal that matches it was made under high pressure, and may be only metastable at normal pressure.", "The gap in r²SCAN is typically 20 to 30% too narrow, by our tests."], "caution": "Some of these results are doubtful; see the notes after them.", "values": {"host_band_gap_eV": 4.58, "stable_charges": [0, -1, -2], "further_charges_may_be_stable": true, "transition_levels": [{"charges": "0/-1", "above_valence_band_eV": null, "below_conduction_band_eV": null}, {"charges": "-1/-2", "above_valence_band_eV": 1.22, "below_conduction_band_eV": 3.35}]}, "structure": {"origin_choice": 2, "cell": {"a": 12.519, "c": 12.363}, "sites": [["Ca", "8c", 0, 0, 0], ["Ca", "8e", 0, 0.25, 0.373], ["Ca", "16f", 0.1244, 0.0034, 0.2473], ["Ge", "4a", 0, 0.25, 0.125], ["Ge", "4b", 0, 0.25, 0.625], ["Ge", "8d", 0, 0, 0.5], ["Ge", "16f", 0.1266, 0.0148, 0.7429], ["O", "16f", 0.0305, 0.0666, 0.8292], ["O", "16f", 0.0406, 0.1468, 0.5346], ["O", "16f", 0.0423, 0.4569, 0.3606], ["O", "16f", 0.0677, 0.3332, 0.0331], ["O", "16f", 0.1391, 0.4739, 0.5563], ["O", "16f", 0.1717, 0.0384, 0.0503]], "relaxed_in": "r²SCAN", "starting_structure": "a measured one from the Crystallography Open Database"}, "ground_state": {"method": "r²SCAN", "program": "our DFT code", "energy_above_hull_meV_per_atom": 0, "magnetic_order": "none"}, "notes_on_the_results": {"notes": ["Charges from 0 to −2 were calculated, in a supercell of 80 atoms whose images lie 10.8 Å apart. There, at one mean-value k-point, away from Γ, VASP relaxed twelve defect structures with PBEsol, and then, with r²SCAN, the best at each charge that the defect held. A relaxation stops, often at its first step in the second functional, once it is predicted to gain under 4 meV more in the first or 8 meV in the second, and that gain is counted. One that runs out of steps may have up to 50 meV left. The size correction (after Kumagai and Oba) uses a static permittivity of 10.0 to 10.4 by axis. Of three sites it is on the one that is lowest at a charge of −2, by 0.13 and 3.60 eV in PBEsol. Its other charges were started only there, and on another site its levels may differ. Of the four sites that Ge has, only three were calculated.", "VASP then ran HSE06 on two of the defect's structures and on the perfect cell, with the atoms held. Those are the states that were stable in r²SCAN or might become so, and the hybrid hasn't tested any other charge. The valence-band top is the perfect cell's highest level, moved by r²SCAN's step from its k-point to the true top, and the gap of 4.6 eV is HSE06's by our DFT code.", "As the Fermi level rises through the gap, the defect's charge goes from 0 to −1, then −2. (0/−1) isn't settled: at a charge of 0, a further hole may well be held like the one before it, but this method can't show by how much. (−1/−2) lies 1.22 eV above the valence-band top and 3.35 eV below the conduction-band bottom. It isn't known whether the defect can turn positive.", "Counting from the valence-band top, the study from r²SCAN's energies, in the same gap, has (0/−1) not settled; (−1/−2) at 1.70 eV. That study's energy at a charge of −1 isn't plain r²SCAN's, whose self-interaction tends to spread a carrier. The trapped hole's energy is taken from its orbital, as calculated in the same structure without that carrier.", "At a charge of −2, it has 4 O at 2.17 Å, where Ge had 4 O at 1.78 Å. At a charge of −1, with one unpaired electron and 88% of the atoms' spin on two O, it has 4 O at 2.13 to 2.24 Å, where Ge had 4 O at 1.78 Å.", "With self-interaction taken out, the study in r²SCAN traps a hole 1.70 eV from the valence-band top, at a charge of −1. Methods can differ by half an eV or more on such a carrier, even on one structure.", "HSE06 often makes so wide a gap too narrow, by a few tenths of an eV or, in the widest, by over 2 eV, so levels may lie further from one edge or both than is given, and one just inside the true gap may be missed."]}, "run_times": {"this_property": ["Our DFT code, r²SCAN single point (80 atoms, 16 k-points): 16 s on 16 vCPUs (AMD EPYC).", "Our DFT code, HSE06 single point (80 atoms, 4 k-points): 3.2 min on 32 vCPUs (AMD EPYC).", "Our DFT code, r²SCAN single point with band energies (80 atoms, 3×3×3 k-mesh, bands at 4 k-points): 24 s on 16 vCPUs (AMD EPYC).", "Our DFT code, r²SCAN DFPT Γ-point phonons, permittivity and Born charges with their ground state (80 atoms, 16 k-points, further k-points of its own for the field's response): 5.7 min on 16 vCPUs (AMD EPYC).", "pydefect, finite-size charge corrections, 15 runs: 2 s each on 4 vCPUs, summing to 30 s.", "Its runs, timed or not, include those on the perfect crystal, and the semilocal search for the defect's structures."]}}